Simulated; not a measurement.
{"formula": "Ca8Mn6Ti2O23", "space_group": "Pmm2", "property": "electric field gradients and quadrupole couplings", "method": {"name": "r²SCAN+U (U = 1.7 eV on Mn and 1.4 eV on Ti)", "program": "dft", "known_error": "In our tests on 74 crystals, none a known magnet or with a U, 83 quadrupole couplings lay typically 10% from the measured ones, but small ones can be far off, and in four salts with nearly degenerate d orbitals Fe's Mössbauer splittings were mostly 1.6 to 3 times too large."}, "notes": ["The gradients are those of the magnetic state, whose order, uneven filling of the orbitals or slight distortion can give a site a gradient or an asymmetry that the structure's symmetry forbids. An NQR line leaves out the hyperfine field of that order, which would split it.", "The remaining notes are on the crystal's structure and ground state.", "r²SCAN+U can choose the wrong magnetic order, or give one to a crystal that really has none."], "caution": "Some of these results are doubtful; see the notes after them.", "structure": {"cell": {"a": 7.585, "b": 7.476, "c": 7.624}, "sites": [["Ca", "4i", 0.2344, 0.2421, 0], ["Ca", "4i", 0.235, 0.2431, 0.4849], ["Mn", "1a", 0, 0, 0.2368], ["Mn", "1a", 0, 0, 0.7371], ["Mn", "1b", 0, 0.5, 0.2446], ["Mn", "1b", 0, 0.5, 0.7363], ["Mn", "1c", 0.5, 0, 0.2311], ["Mn", "1d", 0.5, 0.5, 0.2363], ["Ti", "1c", 0.5, 0, 0.7208], ["Ti", "1d", 0.5, 0.5, 0.7471], ["O", "1a", 0, 0, 0.4861], ["O", "1a", 0, 0, 0.9855], ["O", "1b", 0, 0.5, 0.4904], ["O", "1b", 0, 0.5, 0.9912], ["O", "1c", 0.5, 0, 0.4689], ["O", "1c", 0.5, 0, 0.9747], ["O", "1d", 0.5, 0.5, 0.9771], ["O", "2e", 0.2476, 0, 0.7333], ["O", "2e", 0.2495, 0, 0.2262], ["O", "2f", 0.2525, 0.5, 0.2672], ["O", "2f", 0.2485, 0.5, 0.7233], ["O", "2g", 0, 0.2499, 0.2351], ["O", "2g", 0, 0.2492, 0.74], ["O", "2h", 0.5, 0.2503, 0.2339], ["O", "2h", 0.5, 0.2596, 0.6739]], "relaxed_in": "r²SCAN+U (U = 1.7 eV on Mn and 1.4 eV on Ti)", "starting_structure": "a calculated one from the Materials Project"}, "values": {"sites": null}, "ground_state": {"method": "r²SCAN+U", "program": "dft", "energy_above_hull_meV_per_atom": 76, "magnetic_order": "ferrimagnetic", "kind_of_order_is_decided_in_this_method": false}, "notes_on_the_results": {"notes": ["The gradients are for atoms at rest. Vzz is the tensor's principal value of largest size, in 10²¹ V/m², and η its asymmetry. C_Q is the size of eQVzz/h, for ⁵⁵Mn, which has spin 5/2 and Q = +330 mb (Stone, IAEA, INDC(NDS)-0833, 2021). A site's number counts its element's sites in the structure's order. None is given as a value, since a gradient at Mn didn't settle.", "At Mn1, Vzz = +3.09 along b (towards a neighbouring O) and η = 0.12, so ⁵⁵Mn has C_Q = 24.6 MHz and its highest NQR line at 7.37 MHz. A coarser mesh of k-points changes it by 17%.", "The gradient at Mn2 didn't settle, since its Vzz of about −0.48 changes by 0.19 on a coarser mesh of k-points.", "At Mn3, Vzz = −3.13 along c (towards a neighbouring O) and η = 0.05, so ⁵⁵Mn has C_Q = 25.0 MHz and its highest NQR line at 7.49 MHz. A coarser mesh of k-points changes it by 9%.", "At Mn4, Vzz = ±1.06 and η = 0.97, so ⁵⁵Mn has C_Q = 8.47 MHz and its highest NQR line at 2.25 MHz. A coarser mesh of k-points changes it by 16%.", "The gradient at Mn5 didn't settle, since its Vzz of about +0.13 changes by 0.16 on a coarser mesh of k-points.", "The gradient at Mn6 didn't settle, since its Vzz of about +0.10 changes by 0.08 on a coarser mesh of k-points.", "By Löwdin's projections, Mn1's d orbitals hold 5.02 electrons, and dxy + dx²−y² − (dxz + dyz)/2 − dz² is +0.15, with z along the axis of Vzz; Mn3's d orbitals hold 5.00 electrons, and dxy + dx²−y² − (dxz + dyz)/2 − dz² is −0.13, with z along the axis of Vzz; Mn4's d orbitals hold 4.99 electrons, and dxy + dx²−y² − (dxz + dyz)/2 − dz² is −0.11, with z along the axis of Vzz. These counts move charge from anions to cations, so they compare only between sites with like neighbours, and to about 0.03 electron. A positive imbalance makes Vzz more positive, but uneven p orbitals, which aren't counted, often outweigh it.", "Vzz at other sites: Ca1 −1.02, Ca2 −1.20, Ti1 +2.62, Ti2 +6.16, O1 +10.4, O2 +10.6, O3 +11.9, O4 +10.2, O5 +7.62, O6 +4.63 (with η = 0.91, so of unsure sign), O7 +1.85, O8 +5.83, O9 +10.6, O10 +9.42, O11 +5.77, O12 +9.66, O13 +10.1, O14 +8.84, O15 +3.45.", "At another element's site that isn't called unsure, a coarser mesh of k-points may change the gradient by up to a quarter, or by 0.04 × 10²¹ V/m² where it is small.", "The remaining notes are on the crystal's structure and ground state.", "The magnetic order is undecided, since the lowest states are too close to rank with confidence.", "The electrons with a U may settle in several states, and this is the lowest that a search found in this cell.", "The crystal comes out as a metal with its U, which suits insulators: a U favours moments, and an order of charges or orbitals that would open a gap can be missed."]}, "run_times": {"this_property": ["r²SCAN+U single point with electric field gradients, 2 runs (39 atoms, spin-polarised): 2.4 min (128 k-points) and 3.6 min (250 k-points) on 16 vCPUs.", "r²SCAN+U single point (39 atoms, 200 k-points, spin-polarised): 4.4 min on 16 vCPUs (Intel Xeon).", "Together these used 2.8 vCPU-hours."]}}